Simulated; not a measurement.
{"formula": "Co2TeSeBr2", "space_group": "Pmm2", "property": "orbital make-up of the electronic states", "method": {"name": "r²SCAN+rVV10, with Löwdin's projections of the states", "program": "our DFT code", "known_error": "In our tests on 61 crystals, our DFT code and VASP agreed within 0.05 eV on a centre and 1 point on a share nine times in ten, but another choice of orbitals often changes a share by 10 to 60% of itself, and typically moves a centre by 0.1 eV, or by 0.3 for an early metal's d and 0.7 for a metal's p."}, "notes": ["Our DFT code projects the states on free atoms' orbitals, made orthogonal by Löwdin's method, and our own script averages over energy, so counts and shares are approximate.", "A shell's centre is the mean energy of the middle 80% of its filled states, over all its element's atoms, and its marks are the means around their 10% and 90% points. Its count includes its share of the bonds, so a formally empty shell has one too.", "Energies are from the Fermi level, and states are counted down to −12 eV, or −17 for Te 5s, Te 5p, Se 4p and Br 4p. A shell may have gaps between its marks, so its centre is a mean and needn't be a level. Weight in a distant band can pull a mark far out, and the centre too.", "Densities of states are of both spins, and are converged to about 5%, except beside narrow peaks and in dips. Those at the Fermi level are averaged over about 0.1 eV, so beside a steep edge they take in its tail.", "The rest of the states lies in shells that aren't named, such as most elements' outer s, or in no orbital, as between the atoms. Most metals' empty p shells aren't projected on, so their neighbours' counts and shares take in part of that weight.", "These states are calculated without spin–orbit coupling, which would split Br 4p, Se 4p and Te 5p.", "The remaining notes are on the crystal's structure and ground state.", "Without a U, r²SCAN+rVV10 can turn an insulating oxide or halide with moments into a metal.", "r²SCAN+rVV10 can give a metal moments that are too large, or that the real one lacks, and can choose the wrong order."], "values": {"filled_shells": {"Co 3d": {"electrons_per_atom": 7.8, "centre_eV": -1.58, "lower_mark_eV": -3.8, "upper_mark_eV": -0.5}, "Te 5s": {"electrons_per_atom": 1.8, "centre_eV": -11.74, "lower_mark_eV": -12.8, "upper_mark_eV": -8.1}, "Te 5p": {"electrons_per_atom": 4.1, "centre_eV": -3.6, "lower_mark_eV": -6.1, "upper_mark_eV": -0.9}, "Se 4p": {"electrons_per_atom": 4.4, "centre_eV": -3.65, "lower_mark_eV": -6.0, "upper_mark_eV": -1.2}, "Br 4p": {"electrons_per_atom": 5.4, "centre_eV": -3.18, "lower_mark_eV": -5.0, "upper_mark_eV": -0.9}}, "states_at_the_fermi_level_per_eV_per_atom": 0.16, "mean_states_per_eV_per_atom_in_ranges_from_the_fermi_level": {"−1.5 to 0 eV": 1.42, "−0.3 to 0 eV": 0.25, "0 to 0.3 eV": 0.24, "0 to 1.5 eV": 0.39}, "shares_at_the_fermi_level_percent": {"Co 3d": 57, "Br 4p": 18, "Se 4p": 12, "Te 5p": 8, "Te 5s": 2, "the rest": 2}, "states_at_the_fermi_level_per_eV_per_atom_of_its_element": {"Co 3d": 0.28, "Te 5s": 0.018, "Te 5p": 0.081, "Se 4p": 0.12, "Br 4p": 0.087}}, "structure": {"cell": {"a": 3.538, "b": 4.961, "c": 7.537}, "sites": [["Co", "1a", 0, 0, 0], ["Co", "1d", 0.5, 0.5, 0.2893], ["Te", "1b", 0, 0.5, 0.0629], ["Se", "1c", 0.5, 0, 0.2129], ["Br", "1b", 0, 0.5, 0.5076], ["Br", "1c", 0.5, 0, 0.7836]], "relaxed_in": "r²SCAN+rVV10", "starting_structure": "a calculated one, made by putting other elements into a structure from the Materials Project or the Crystallography Open Database and relaxing it with the learned potential PET-OMat"}, "ground_state": {"method": "r²SCAN+rVV10", "program": "our DFT code", "energy_above_hull_meV_per_atom": 139, "magnetic_order": "antiferromagnetic"}, "notes_on_the_results": {"notes": ["Within 1.5 eV of the Fermi level the density of states, per eV and atom and averaged over about 0.1 eV, is highest (2.28) at −1.05 eV. It stays above half of that from −1.43 to −0.33 eV. Within 1.5 eV of the Fermi level it is lowest (0.13) at −0.05 eV."]}, "run_times": {"this_property": ["Our DFT code, r²SCAN+rVV10 single point with density of states (24 atoms, 100 k-points, 630-point k-mesh for the density of states, spin-polarised): 3.3 min on 16 vCPUs (AMD EPYC)."]}}